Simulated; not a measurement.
{"material": "amorphous Hf₄₈Al₄₀Zr₁₂ oxide", "nominal_atomic_percent": {"Al": 14.29, "Hf": 17.14, "O": 64.29, "Zr": 4.29}, "how_its_cells_were_made": "The learned potential PET-MAD-S 1.6 cooled 6 melts of about 98 atoms (starting temperature 3700 to 4300 K) at 81 to 95 K/ps, with its pressure corrected to DFT's, to 45% of their starting temperature, and then to 300 K in a few ps. VASP, in r²SCAN+rVV10 without spin, then relaxed each glass's atoms and volume at 0 K. Springs kept the hot anions from pairing. So fast a quench leaves more disorder than a real glass has, and the composition may really crystallise or unmix.", "cell": "Number 5 of 6. One cell's values scatter about the glass's.", "atoms_in_the_cell": {"Al": 14, "Hf": 17, "O": 63, "Zr": 4}, "structure": {"method": "A learned potential's quench, last relaxed in r²SCAN+rVV10 by our DFT code.", "cubic_cell_side_angstrom": 10.409, "positions_angstrom": {"Al": [[2.35, 6.4, 5.01], [3.95, 1.7, 8.77], [5.57, 6.06, 1.49], [0.76, 6.24, 0.54], [0.41, 9.03, 1.3], [0.72, 3.52, 7.61], [0.16, 0.39, 4.1], [2.0, 9.73, 8.89], [7.13, 7.57, 6.88], [1.35, 6.56, 7.96], [5.87, 8.6, 4.44], [8.42, 2.9, 3.59], [2.86, 6.7, 2.15], [9.95, 1.18, 7.92]], "Hf": [[5.2, 2.22, 4.92], [8.61, 6.71, 9.39], [3.72, 4.26, 7.09], [1.87, 1.24, 1.25], [7.7, 0.46, 5.38], [1.18, 3.75, 3.08], [9.71, 5.8, 5.0], [3.01, 9.54, 3.81], [7.66, 0.53, 2.02], [10.38, 8.65, 6.58], [3.76, 7.37, 9.25], [4.85, 9.77, 7.04], [4.81, 9.57, 1.06], [9.14, 3.1, 0.17], [2.18, 1.51, 5.93], [8.26, 7.76, 2.33], [7.31, 10.27, 9.22]], "O": [[1.12, 1.93, 4.16], [10.21, 7.24, 8.3], [2.89, 2.8, 2.38], [1.99, 6.26, 9.62], [4.35, 7.24, 0.81], [3.32, 1.84, 10.4], [1.78, 4.96, 7.4], [9.8, 5.07, 10.31], [2.3, 8.16, 7.98], [7.28, 5.91, 7.82], [1.11, 10.19, 0.04], [3.5, 9.32, 9.92], [8.82, 7.44, 6.11], [9.65, 7.48, 0.62], [2.5, 2.68, 7.78], [4.29, 5.78, 2.82], [4.92, 3.16, 8.48], [9.51, 10.0, 5.37], [4.47, 5.68, 8.43], [5.67, 4.02, 6.09], [6.77, 6.39, 2.75], [5.3, 8.14, 8.06], [7.8, 2.56, 5.27], [3.83, 5.78, 5.63], [5.46, 0.46, 8.92], [7.91, 2.75, 1.87], [6.19, 7.1, 5.35], [9.63, 7.04, 3.44], [6.89, 6.25, 0.1], [6.74, 9.26, 6.18], [5.24, 4.42, 0.7], [4.87, 8.79, 2.93], [3.36, 3.1, 5.44], [1.51, 9.95, 5.3], [0.35, 2.63, 1.4], [8.28, 0.79, 7.59], [0.31, 2.05, 6.59], [7.73, 3.62, 8.99], [0.43, 10.08, 8.0], [9.72, 4.49, 6.82], [1.04, 7.04, 6.03], [3.11, 0.35, 7.73], [4.28, 8.89, 5.36], [5.73, 1.06, 1.25], [9.19, 9.56, 1.82], [2.5, 7.53, 3.71], [1.63, 7.75, 1.27], [7.78, 5.11, 5.09], [7.9, 8.44, 8.53], [5.61, 3.49, 3.37], [1.67, 5.33, 1.81], [9.63, 4.13, 3.58], [9.0, 1.17, 3.56], [7.41, 9.11, 3.6], [1.3, 5.07, 4.56], [6.42, 0.94, 3.81], [3.39, 0.17, 2.07], [5.81, 1.11, 6.43], [10.34, 2.56, 8.98], [3.72, 0.84, 4.69], [8.39, 1.06, 10.4], [6.84, 9.28, 0.7], [1.07, 10.1, 2.7]], "Zr": [[7.79, 3.98, 6.76], [5.61, 5.44, 4.45], [4.72, 2.75, 1.65], [6.05, 4.72, 9.26]]}}, "density": {"method": "The volume that VASP's r²SCAN+rVV10 gave after the learned potential's quench.", "known_error": "It was 4% from the measured density (root mean square) in 45 oxide glasses and dense films.", "g_per_cm3": 7.05}, "thermal_conductivity": {"method": "Calculated by the harmonic theory of Allen and Feldman, in r²SCAN+rVV10 without spin, by our plane-wave PAW DFT code. That relaxed the cell's atoms again at its volume, to 0.003 eV/Å, and found its force constants by perturbation theory, at 500 eV and Γ. They were interpolated to 4×4×4 wavevectors, with the long-ranged forces of the Born charges. A mode's diffusivity sums its couplings to the others by the heat flux, and we gave that sum's delta function a Gaussian's standard deviation of 1.3 meV, which is four spacings of the lower half of the modes. The modes have Bose–Einstein statistics, and the structure is frozen at every temperature. Anharmonicity, the long free paths of sound waves, any electrons' heat and a film's interfaces are left out.", "known_error": "It usually reads low, and it failed its check on films. For about 55 bulk oxide glasses at room temperature, it gave a median 0.8 of the measured value, and 0.65 to 1.1 for eight in ten. About a quarter of those were measured as diffusivities, which we multiplied by our own heat capacities. For 19 oxide and nitride films the median was 0.8 too, but that range was 0.5 to 1.6, and it predicted the changes between one laboratory's films no better than assuming none. In–Zn and In–Ga–Zn oxides read 0.45 to 0.75, and no oxide of Hf or Zr could be checked. Other temperatures are nearly unchecked, and the cold values can be much lower still, as Si₃N₄'s was at 100 K.", "at_300_k_w_per_m_k": 0.914, "along_x_y_and_z_at_300_k_w_per_m_k": [0.924, 0.887, 0.932], "by_temperature_w_per_m_k": {"100 K": 0.381, "150 K": 0.571, "200 K": 0.721, "250 K": 0.833, "300 K": 0.914, "400 K": 1.02, "500 K": 1.08, "600 K": 1.11}}, "dielectric_response": {"method": "Perturbation theory in r²SCAN+rVV10 by our DFT code, on a shifted 2×2×2 mesh, with the ions' part from the harmonic modes at Γ. One soft mode can dominate that part in a cell.", "known_error": "These weren't themselves checked against measurements. In 356 oxide cells both constants were a median 2% above those of a method in VASP, whose static constant erred by about 25% against measured oxides. That one was 1.6 to 1.8 times too high for five of nine films with much La or Zr, and only 0.4 to 0.6 of the four highest measured constants, those of Nb₂O₅, SrTa₂O₆, LaLuO₃ and a bismuth borate.", "electronic_dielectric_constant": 3.94, "static_dielectric_constant": 17.6, "mean_born_charges_e": {"Al": 3.07, "Hf": 4.9, "O": -2.32, "Zr": 5.0}}, "run_times": ["r²SCAN+rVV10 relaxation, perturbation theory with a field and Allen–Feldman sums in our DFT code (98 atoms): 569 s on 16 vCPUs (AMD EPYC)."]}